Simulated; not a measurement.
{"subject": "A step of wet etching: the Si–O bond of SiH(OSiH₃)₂–OSiH₃, attacked in water by F⁻, with 3 further water molecules", "context": "The cluster is a free molecule that stands for one site of hydrogen silsesquioxane, with no lattice to hold it. The etchant is met in ammonium fluoride and buffered HF. Clusters and etchants are crossed systematically, so this needn't be a workable etch, and one step's rate isn't a film's etch rate.", "cluster_smiles": "[SiH3]O[SiH:1](O[SiH3])[O:2][SiH3]", "etchant_smiles": "[F-:3]", "numbered_atoms": "1 is the centre, 2 leaves it, and 3 or an atom like it attacks. Protons on N, O, S and halogens are free to move, so the names are of the starting forms.", "total_charge": -1, "method": {"search": "A learned potential (OrbMol-v2), with a correction for the solvent that we fitted to DFT, searched at random for the complexes, intermediates and saddles, with protons passing directly or by way of the other molecules. It kept only paths on which the named etchant breaks the named bond, though a water may bind the centre too, and which leave the cluster's other bonds whole. So an attack by another of the molecules, on another bond or on a capping group may be faster. Most of that search ran on a quicker network that we taught to copy the potential, which then refined the lowest. All structures are closed shells, so no path by way of radicals, or of the solid's own electrons and holes, was searched.", "structures_and_vibrations": "B3LYP-D4 in PySCF, in a C-PCM continuum of water with SMD's radii (but at least 2 Å for metals), then converged the lowest candidates, followed each saddle downhill to both its ends by relaxations in short steps, and gave the vibrations, by differences of its forces. Its basis is def2-SVP on H to F, and def2-TZVP on heavier atoms without the main groups' f functions, with diffuse functions on N, chalcogens and halogens. Every structure, vibration and energy here is from DFT or beyond. ", "energies": "Final energies are single points by PySCF, in the def2-TZVPD basis with density fitting, in SMD's continuum of water at 25 °C, with SMD18's radii for Br and I and at least 2 Å for each metal. Elements past Kr have def2's scalar-relativistic core potentials, and there is no other relativity, no spin–orbit coupling and no counterpoise correction. The second continuum is C-PCM, with 1.2 times the van der Waals radii (1.32 Å for H, and at least 2.4 Å for metals) and no surface tensions. The values in a vacuum are on the same structures. There most ions with two or more negative charges don't bind their last electrons, which only the basis holds in. CCSD(T) is a composite estimate of its basis limit in a vacuum, with ωB97M-V's solvation energy added: Hartree–Fock in quadruple zeta, MP2's correlation extrapolated from triple and quadruple zeta (both by PySCF), and Psi4's DLPNO-CCSD(T) less its local MP2 in triple zeta, with its normal cut-offs, but for a tight one on pairs and looser ones on triples. The bases are jun-cc-pV(n+d)Z for H, B to F and Al to Cl, cc-pwCVnZ for the d block, and aug-cc-pwCVnZ less its highest diffuse shell for the heavier p block, with core potentials from Cu on. The d block's outer cores and the heavier p block's d shells are correlated, and other cores are frozen. On 14 small reactions of ours, the local approximation was 0.014 eV (0.6% of their mean size) from canonical CCSD(T) on average, and at most 0.04 eV (3%), and bound every complex a little too weakly. ωB97M-V was repeated in def2-QZVPPD, as a check of the basis. Psi4 repeated ωB97M-V as a second code, with PCMSolver's IEF-PCM on the same spheres, in the median of five tilings. It began from PySCF's orbitals in a small basis, and took from PySCF SMD's surface tensions and any core potentials' integrals.", "charges_and_bond_orders": "Charges, Wiberg's bond orders (both in intrinsic atomic orbitals) and frontier levels are ωB97M-V's in SMD. Atoms are numbered by their lines in that point's own structure, and angles are in degrees.", "free_energies": "A free energy adds to each method's energy the zero-point and thermal terms of a rigid rotor and harmonic oscillator, with Grimme's free-rotor entropy for soft modes, at 1 mol/L. Each state is the lowest arrangement that was found for it, with no symmetry number or entropy of conformers, so values are for one bond. Changes of conformer and of hydrogen bonds, the moves of protons away from an intermediate's centre or within the reactants' and products' complexes, and a metal's uptake of water are all taken to be fast.", "barriers_and_rates": "The barrier is the largest rise in free energy along the path, from the separate reactants, their complex, or any intermediate that is reached before that rise's top. B3LYP-D4, with estimated thermal terms, judges which minima off the path are so reached. But where such a minimum seemed deep enough to raise the barrier, and its way in lay within about 30 kJ/mol of that top, ωB97M-V at 25 °C settles it for all methods. Every method's barrier is along the path that is lowest by ωB97M-V, which needn't be its own lowest. Rates are Eyring's, with no tunnelling or recrossing. The continuum is that of pure water at 25 °C at every temperature, which is a rough stand-in for a hot or concentrated bath, and its own entropy is counted in the energy. Bringing molecules together costs a gas's entropy here, so a barrier from the separate reactants probably grows too fast with temperature, by roughly 15 kJ/mol in 100 K, and these rates give no reliable activation energy."}, "known_errors": "These calculations missed their check against measurements, in every method. On 31 measured rates of molecules in water, ωB97M-V's barriers are 13 kJ/mol (17%) off on average, which is over a hundredfold in rate. It orders 49 of 53 clearly different pairs of molecules' rates rightly, but its differences are about as far off as the measured ones are large. Against 19 etch rates of Si, Ge and their compounds, each taken as one site's barrier, it's 27 kJ/mol (30%) off, and orders only 16 of 21 clear pairs rightly, so it doesn't predict selectivities. Its 22 activation energies are 30 kJ/mol (51%) too low on average. No molecule tested an oxidation, fluoride's attack on Si, or any bond of Si or Ge but Si–O, and nothing tested HfO₂, ZrO₂, a low-k film or any III–V compound but AlN. For Si–O bonds, ωB97M-V's barriers are 13 kJ/mol (19%) too high on average for four methylsiloxanes with H₃O⁺ and OH⁻, but 30 (30%) too low against six etch rates of silica. In our own tests, three new searches in place of the one, with an earlier and less thorough way of following them up, moved 102 barriers by 4 kJ/mol (6%) on average, 13 of them by over 10, and by at most 26. Converging and vibrating the structures again in a triple-zeta basis on every atom moved 21 smaller cases' barriers by 1.2 kJ/mol (1.4%) on average, and by at most 4. The forces leave out the grid's response. Adding it, on a finer grid, moved 34 structures' free energies by 0.3 kJ/mol on average (0.4% of a typical barrier), and by at most 3.", "separate_reactants": {"about": "The zero of every level is the cluster alone at 1 mol/L, and the etchant together with its waters at 1 mol/L, each in the continuum.", "cluster": {"centre": "Si3", "centre's_charge": 1.69, "centre's_neighbours": [{"atoms": "Si3–O6", "group": "O(Si), which leaves", "length_ang": 1.628, "bond_order": 0.73, "charge": -1.02, "hydrogen_bonds_accepted": 0}, {"atoms": "Si3–O2", "group": "O(Si)", "length_ang": 1.627, "bond_order": 0.73, "charge": -1.02, "hydrogen_bonds_accepted": 0, "angle_from_the_leaving_atom": 110}, {"atoms": "Si3–O4", "group": "O(Si)", "length_ang": 1.628, "bond_order": 0.73, "charge": -1.02, "hydrogen_bonds_accepted": 0, "angle_from_the_leaving_atom": 110}, {"atoms": "Si3–H11", "group": "H", "length_ang": 1.463, "bond_order": 0.85, "charge": -0.19, "angle_from_the_leaving_atom": 109}], "highest_filled_eV": -10.949, "lowest_empty_eV": 0.882}, "etchant_with_its_waters": {"molecules": "F⁻ + 3 H₂O", "highest_filled_eV": -11.043, "imaginary_modes_counted_as_real_per_cm": ["44i"]}}, "mechanism": "associative: the centre takes a new group, and the bond breaks afterwards", "lowest_path_found": [{"point": "saddle 1", "what": "Between the two ends of its descents, Si3–F8 forms.", "unstable_mode_per_cm": "80i", "that_mode_mostly_changes": ["Si3–F8"], "free_energy_at_25_C_kJ_per_mol": {"ωB97M-V": 35.9, "PBE0-D3(BJ)": 46.8, "r²SCAN-D4": 34.0, "LC-ωPBE-D3(BJ)": 48.5, "ωB97M-V in C-PCM": 35.8}, "energy_without_thermal_terms_by_ωB97M-V_kJ_per_mol": -44.2, "centre": "Si3", "centre's_charge": 1.65, "centre's_neighbours": [{"atoms": "Si3–O6", "group": "O(Si), which leaves", "length_ang": 1.682, "bond_order": 0.64, "charge": -1.03, "hydrogen_bonds_accepted": 0}, {"atoms": "Si3–O2", "group": "O(Si)", "length_ang": 1.65, "bond_order": 0.7, "charge": -1.01, "hydrogen_bonds_accepted": 0, "angle_from_the_leaving_atom": 99}, {"atoms": "Si3–O4", "group": "O(Si)", "length_ang": 1.647, "bond_order": 0.71, "charge": -1.01, "hydrogen_bonds_accepted": 0, "angle_from_the_leaving_atom": 100}, {"atoms": "Si3–F8", "group": "F", "length_ang": 2.199, "bond_order": 0.2, "charge": -0.64, "hydrogen_bonds_accepted": 2, "angle_from_the_leaving_atom": 177}, {"atoms": "Si3–H15", "group": "H", "length_ang": 1.464, "bond_order": 0.83, "charge": -0.22, "angle_from_the_leaving_atom": 99}]}, {"point": "intermediate 1", "what": "an adduct", "molecules": "Si₄H₁₀O₃F⁻ + 3 H₂O", "free_energy_at_25_C_kJ_per_mol": {"ωB97M-V": 28.4, "PBE0-D3(BJ)": 37.2, "r²SCAN-D4": 26.1, "LC-ωPBE-D3(BJ)": 38.4, "ωB97M-V in C-PCM": 24.3}, "energy_without_thermal_terms_by_ωB97M-V_kJ_per_mol": -53.9, "centre": "Si3", "centre's_charge": 1.64, "centre's_neighbours": [{"atoms": "Si3–O6", "group": "O(Si), which leaves", "length_ang": 1.782, "bond_order": 0.51, "charge": -1.01, "hydrogen_bonds_accepted": 1}, {"atoms": "Si3–O2", "group": "O(Si)", "length_ang": 1.673, "bond_order": 0.68, "charge": -1.02, "hydrogen_bonds_accepted": 0, "angle_from_the_leaving_atom": 93}, {"atoms": "Si3–O4", "group": "O(Si)", "length_ang": 1.672, "bond_order": 0.67, "charge": -1.01, "hydrogen_bonds_accepted": 0, "angle_from_the_leaving_atom": 91}, {"atoms": "Si3–F8", "group": "F", "length_ang": 1.782, "bond_order": 0.43, "charge": -0.64, "hydrogen_bonds_accepted": 1, "angle_from_the_leaving_atom": 177}, {"atoms": "Si3–H15", "group": "H", "length_ang": 1.478, "bond_order": 0.81, "charge": -0.24, "angle_from_the_leaving_atom": 91}]}, {"point": "saddle 2", "what": "Between the two ends of its descents, Si3–O6 breaks.", "unstable_mode_per_cm": "56i", "that_mode_mostly_changes": ["Si3–O6"], "free_energy_at_25_C_kJ_per_mol": {"ωB97M-V": 67.3, "PBE0-D3(BJ)": 71.3, "r²SCAN-D4": 61.3, "LC-ωPBE-D3(BJ)": 77.4, "ωB97M-V in C-PCM": 66.5}, "energy_without_thermal_terms_by_ωB97M-V_kJ_per_mol": -12.1, "centre": "Si3", "centre's_charge": 1.71, "centre's_neighbours": [{"atoms": "Si3–O6", "group": "O(Si), which leaves", "length_ang": 2.55, "bond_order": 0.14, "charge": -1.04, "hydrogen_bonds_accepted": 2}, {"atoms": "Si3–O2", "group": "O(Si)", "length_ang": 1.625, "bond_order": 0.74, "charge": -1.01, "hydrogen_bonds_accepted": 0, "angle_from_the_leaving_atom": 82}, {"atoms": "Si3–O4", "group": "O(Si)", "length_ang": 1.622, "bond_order": 0.74, "charge": -1.01, "hydrogen_bonds_accepted": 0, "angle_from_the_leaving_atom": 82}, {"atoms": "Si3–F8", "group": "F", "length_ang": 1.646, "bond_order": 0.57, "charge": -0.61, "hydrogen_bonds_accepted": 0, "angle_from_the_leaving_atom": 174}, {"atoms": "Si3–H15", "group": "H", "length_ang": 1.457, "bond_order": 0.85, "charge": -0.2, "angle_from_the_leaving_atom": 74}], "other_imaginary_modes_counted_as_real_per_cm": ["13i"]}, {"point": "the products' complex", "molecules": "Si₃H₈O₃F⁻ + SiH₄O + 2 H₂O", "free_energy_at_25_C_kJ_per_mol": {"ωB97M-V": 36.2, "PBE0-D3(BJ)": 42.0, "r²SCAN-D4": 31.9, "LC-ωPBE-D3(BJ)": 45.3, "ωB97M-V in C-PCM": 32.0}, "energy_without_thermal_terms_by_ωB97M-V_kJ_per_mol": -46.3, "centre": "Si3", "centre's_charge": 1.66, "centre's_neighbours": [{"atoms": "Si3–O6", "group": "OH(Si), which leaves", "length_ang": 3.673, "bond_order": 0, "charge": -0.9, "hydrogen_bonds_accepted": 1}, {"atoms": "Si3–O2", "group": "O(Si)", "length_ang": 1.675, "bond_order": 0.67, "charge": -1.02, "hydrogen_bonds_accepted": 0}, {"atoms": "Si3–O4", "group": "O(Si)", "length_ang": 1.775, "bond_order": 0.51, "charge": -1.01, "hydrogen_bonds_accepted": 1}, {"atoms": "Si3–F8", "group": "F", "length_ang": 1.765, "bond_order": 0.45, "charge": -0.66, "hydrogen_bonds_accepted": 0}, {"atoms": "Si3–O9", "group": "OH", "length_ang": 1.687, "bond_order": 0.68, "charge": -0.88, "hydrogen_bonds_accepted": 1}, {"atoms": "Si3–H15", "group": "H", "length_ang": 1.486, "bond_order": 0.8, "charge": -0.25}], "imaginary_modes_counted_as_real_per_cm": ["16i"]}], "barrier": {"at_25_C_kJ_per_mol": {"ωB97M-V": 67.3, "PBE0-D3(BJ)": 71.3, "r²SCAN-D4": 61.3, "LC-ωPBE-D3(BJ)": 77.4, "ωB97M-V in C-PCM": 66.5}, "range_over_the_methods_kJ_per_mol": 16.1, "that_range_as_percent_of_ωB97M-V's_barrier": 24, "by_ωB97M-V_it_runs": "from the separate reactants to saddle 2", "its_parts_by_ωB97M-V_kJ_per_mol": {"energy_in_a_vacuum": -84.5, "the_continuum": 72.4, "zero_point_energy": 13.1, "thermal_enthalpy": -5.9, "minus_T_times_entropy": 72.2}, "the_same_rise_by_the_structures'_B3LYP-D4_kJ_per_mol": 82.9, "the_same_rise_in_repeats_kJ_per_mol": {"ωB97M-V/def2-QZVPPD": 68.9, "ωB97M-V by Psi4": 67.3}}, "rates": [{"celsius": 25, "barrier_by_ωB97M-V_kJ_per_mol": 67.3, "log10_of_the_rate_per_second_with_1_mol_per_L_of_etchant": {"ωB97M-V": 1.0, "PBE0-D3(BJ)": 0.3, "r²SCAN-D4": 2.0, "LC-ωPBE-D3(BJ)": -0.8, "ωB97M-V in C-PCM": 1.1}, "log10_of_the_dilute_rate_constant_from_the_separate_reactants_by_ωB97M-V_L_per_mol_s": 1.0}, {"celsius": 80, "barrier_by_ωB97M-V_kJ_per_mol": 79.5, "log10_of_the_rate_per_second_with_1_mol_per_L_of_etchant": {"ωB97M-V": 1.1, "PBE0-D3(BJ)": 0.5, "r²SCAN-D4": 2.0, "LC-ωPBE-D3(BJ)": -0.4, "ωB97M-V in C-PCM": 1.2}}], "no_reactants'_complex": "By ωB97M-V at 25 °C, the lowest that was found lies above both the separate reactants and a saddle or held point that leads on from it, so it's left out, and the path starts from the separate reactants.", "net_reaction": {"about": "That bond's reaction with the neutral reagent, between separate molecules in the continuum with no explicit water, each at 1 mol/L but for water, which is pure. Against eight measured equilibria, ωB97M-V's net reactions are 28 kJ/mol (109%) too favourable for the four in which HF replaces a borate's OH, and 6 (47%) off on average for the rest. Against the NBS tables (Wagman et al., J. Phys. Chem. Ref. Data 11, Suppl. 2, 1982), ωB97M-V in SMD hydrates a lone HF 14 kJ/mol (43%) too weakly, and a water 4 kJ/mol (16%) too strongly, which by itself makes the side with HF too high.", "smiles": "F + [SiH3]O[SiH](O[SiH3])O[SiH3] >> F[SiH](O[SiH3])O[SiH3] + O[SiH3]", "free_energy_at_25_C_kJ_per_mol": {"ωB97M-V": -27.5, "PBE0-D3(BJ)": -24.4, "r²SCAN-D4": -30.1, "LC-ωPBE-D3(BJ)": -22.9, "CCSD(T)": -25.9, "ωB97M-V in C-PCM": -24.7}, "energy_without_thermal_terms_by_ωB97M-V_kJ_per_mol": -21.6}, "starts_in_the_search": 9559, "series": ["Si(OSiH₃)₂R–OSiH₃, in which what changes is the group R on the centre", "Si–OSiH₃, with OSiH₃ or H on the centre, in which what changes is the number of H groups on the centre", "SiH(OSiH₃)₂–OSiH₃ with each etchant"], "structures_ang": {"the separate cluster": ["Si 1.276 -0.475 -2.249", "O 0.045 0.480 -1.705", "Si -1.075 0.769 -0.561", "O -0.399 1.595 0.669", "Si 0.950 1.862 1.581", "O -1.669 -0.642 -0.009", "Si -1.509 -1.902 1.044", "H 1.302 -1.741 -1.478", "H 2.558 0.246 -2.074", "H 1.051 -0.760 -3.684", "H -2.163 1.560 -1.137", "H 2.108 1.162 0.973", "H 0.714 1.347 2.949", "H 1.207 3.319 1.628", "H -1.102 -3.111 0.291", "H -2.815 -2.134 1.702", "H -0.480 -1.574 2.061"], "saddle 1": ["Si 1.245 -0.912 -1.505", "O 0.061 0.220 -1.699", "Si -0.926 1.114 -0.724", "O -0.160 2.277 0.155", "Si 0.773 2.348 1.512", "O -1.660 2.074 -1.894", "Si -1.225 2.672 -3.356", "F -0.082 -0.200 0.824", "O 1.714 -1.378 2.439", "O -1.587 -2.319 1.115", "O 0.238 -3.814 2.507", "H 0.722 -2.199 -0.993", "H 1.784 -1.151 -2.870", "H 2.355 -0.427 -0.656", "H -2.121 0.493 -0.152", "H 0.052 1.888 2.721", "H 1.096 3.787 1.693", "H 2.049 1.612 1.360", "H 0.148 3.243 -3.324", "H -2.181 3.746 -3.721", "H -1.270 1.620 -4.403", "H 1.094 -0.898 1.842", "H 1.294 -2.256 2.547", "H -1.743 -2.672 0.227", "H -1.041 -1.499 0.972", "H -0.148 -4.026 3.371", "H -0.482 -3.345 2.013"], "intermediate 1": ["Si -2.189 -0.893 -0.536", "O -1.192 -0.170 0.552", "Si 0.470 -0.008 0.658", "O 1.323 -1.298 1.293", "Si 1.694 -1.823 2.805", "O 0.713 -0.605 -1.004", "Si 1.503 -1.922 -1.570", "F 0.258 0.661 2.296", "O 0.147 1.544 -2.561", "O -1.129 3.045 1.888", "O -1.522 3.006 -0.900", "H -2.218 -0.187 -1.838", "H -3.554 -0.854 0.047", "H -1.821 -2.313 -0.765", "H 1.126 1.270 0.310", "H 2.563 -0.860 3.526", "H 2.434 -3.100 2.647", "H 0.476 -2.080 3.613", "H 0.944 -3.197 -1.053", "H 1.355 -1.925 -3.050", "H 2.956 -1.889 -1.257", "H 0.366 0.715 -2.062", "H -0.386 1.246 -3.314", "H -0.653 2.219 2.105", "H -1.238 3.016 0.911", "H -1.509 3.908 -1.253", "H -0.914 2.494 -1.489"], "saddle 2": ["Si -0.910 -2.736 0.519", "O 0.046 -2.375 -0.775", "Si 0.817 -1.187 -1.572", "O 1.790 -0.266 -0.656", "Si 2.708 -0.058 0.692", "O -0.978 0.250 -0.469", "Si -2.448 0.272 -1.133", "F 1.901 -2.074 -2.435", "O 0.386 2.455 -1.079", "O 0.473 3.219 1.619", "O -0.866 0.824 2.096", "H -0.811 -4.203 0.710", "H -2.323 -2.386 0.261", "H -0.426 -2.056 1.740", "H 0.122 -0.503 -2.654", "H 1.933 -0.414 1.902", "H 3.912 -0.921 0.611", "H 3.120 1.362 0.751", "H -3.543 0.159 -0.121", "H -2.715 1.537 -1.890", "H -2.663 -0.841 -2.109", "H -0.116 1.612 -0.862", "H 1.262 2.148 -1.354", "H 0.523 3.078 0.647", "H 0.023 2.397 1.921", "H -0.318 0.147 2.518", "H -0.901 0.560 1.122"], "the products' complex": ["Si -3.029 -0.474 -1.816", "O -1.819 -0.628 -0.713", "Si -1.573 0.005 0.818", "O -0.007 -0.823 0.936", "Si 0.660 -1.664 2.172", "O 1.507 -0.371 -1.148", "Si 0.871 0.200 -2.562", "F -3.123 0.845 0.743", "O -0.781 1.492 0.919", "O 3.533 0.766 0.306", "O 1.694 1.982 2.078", "H -4.332 -0.937 -1.278", "H -2.673 -1.331 -2.973", "H -3.169 0.924 -2.295", "H -2.083 -0.705 2.020", "H 0.517 -0.951 3.469", "H 2.104 -1.849 1.883", "H 0.032 -3.004 2.319", "H 2.032 0.585 -3.400", "H 0.009 1.387 -2.345", "H 0.086 -0.839 -3.273", "H -1.382 2.250 0.892", "H 0.894 -0.567 -0.375", "H 3.994 0.035 0.745", "H 2.861 0.330 -0.271", "H 0.824 1.782 1.664", "H 2.353 1.560 1.486"]}, "run_times": ["search by a learned potential (OrbMol-v2) plus a model of solvation (27 atoms): 684 s on 32 vCPUs (AMD EPYC).", "convergence of saddles, with the descents to their ends, by B3LYP-D4 in C-PCM water, in PySCF, 2 runs (27 atoms): 811 to 962 s each on 8 vCPUs (AMD EPYC).", "relaxation of the lowest candidates by B3LYP-D4 in C-PCM water, in PySCF, 4 runs (17 to 27 atoms): 175 to 529 s each on 8 vCPUs (AMD EPYC).", "vibrations by B3LYP-D4 in C-PCM water, in PySCF, 5 runs (27 atoms): 515 to 643 s each on 32 vCPUs (AMD EPYC, Intel Xeon).", "search by a learned potential (OrbMol-v2) plus a model of solvation, 3 runs (10 to 17 atoms): 126 to 221 s each on 16 vCPUs (AMD EPYC, Intel Xeon).", "vibrations by B3LYP-D4 in C-PCM water, in PySCF, 2 runs (13 to 17 atoms): 113 to 191 s each on 16 vCPUs (AMD EPYC, Intel Xeon).", "relaxation of the lowest candidates by B3LYP-D4 in C-PCM water, in PySCF, 4 runs (2 to 13 atoms): 12 to 241 s each on 4 vCPUs (AMD EPYC, Intel Xeon).", "vibrations by B3LYP-D4 in C-PCM water, in PySCF, 3 runs (2 to 10 atoms): 7 to 75 s each on 4 vCPUs (AMD EPYC, Intel Xeon).", "search by a learned potential (OrbMol-v2) plus a model of solvation, 2 runs (2 to 6 atoms): 11 to 18 s each on 4 vCPUs (AMD EPYC).", "def2-TZVPD single points in PySCF, in four functionals in SMD water, and in ωB97M-V also in C-PCM and a vacuum, 10 runs (2 to 27 atoms): 11 to 1,098 s each on 4 vCPUs (AMD EPYC, Intel Xeon).", "ωB97M-V/def2-QZVPPD single point in SMD water, in PySCF, 5 runs (27 atoms): 185 to 346 s each on 16 vCPUs (AMD EPYC, Intel Xeon).", "ωB97M-V/def2-QZVPPD single point in SMD water, in PySCF (17 atoms): 111 s on 8 vCPUs (Intel Xeon).", "ωB97M-V/def2-QZVPPD single point in SMD water, in PySCF (10 atoms): 50 s on 4 vCPUs (AMD EPYC)."]}